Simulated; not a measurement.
{"formula": "C9H6FeO8", "space_group": "P-1", "property": "band gap under pressure", "method": {"name": "r²SCAN+rVV10, from cells of slightly less and more volume with the shape and atoms relaxed, at 0 K", "program": "dft", "known_error": "In our tests of r²SCAN on nine mostly stiff crystals without moments, the gap's dE/d ln V was on average 1.0 eV from the measured one and its dE/dP 7 meV per GPa, though a soft crystal's error per GPa can be many times that."}, "notes": ["Its molecules, chains or layers are only weakly bound to one another, so the modulus, and any slope per GPa, is rough.", "The remaining notes are on the crystal's structure and ground state.", "In a crystal of molecules, the gap in r²SCAN+rVV10 was typically 35 to 45% narrower than by G₀W₀ in our tests."], "caution": "Some of these results are doubtful; see the notes after them.", "structure": {"cell": {"a": 6.255, "b": 8.768, "c": 10.571, "alpha": 86.94, "beta": 89.04, "gamma": 68.75}, "sites": [["Fe", "2i", 0.159, 0.2203, 0.321], ["H", "2i", 0.0518, 0.8096, 0.0674], ["H", "2i", 0.1286, 0.1616, 0.7961], ["H", "2i", 0.2064, 0.0139, 0.9265], ["H", "2i", 0.401, 0.5658, 0.1118], ["H", "2i", 0.4478, 0.5921, 0.2765], ["H", "2i", 0.4895, 0.2852, 0.8438], ["C", "2i", -0.002, 0.7896, 0.5363], ["C", "2i", 0.0459, 0.8825, 0.7553], ["C", "2i", 0.0641, 0.1008, 0.8719], ["C", "2i", 0.0898, 0.5544, 0.7143], ["C", "2i", 0.2488, 0.5262, 0.8322], ["C", "2i", 0.2597, 0.2362, 0.161], ["C", "2i", 0.3244, 0.3249, 0.3921], ["C", "2i", 0.3807, 0.0223, 0.3498], ["C", "2i", 0.4891, 0.4083, 0.8201], ["O", "2i", 0.072, 0.9831, 0.1817], ["O", "2i", 0.0979, 0.8025, 0.4479], ["O", "2i", 0.11, 0.4344, 0.6579], ["O", "2i", 0.1629, 0.5862, 0.9296], ["O", "2i", 0.2531, 0.834, 0.7462], ["O", "2i", 0.3427, 0.2315, 0.0639], ["O", "2i", 0.4249, 0.3914, 0.4391], ["O", "2i", 0.4749, 0.1005, 0.63]], "relaxed_in": "r²SCAN+rVV10", "starting_structure": "a measured one from the Crystallography Open Database"}, "values": {"gap_slope_with_pressure_meV_per_GPa": 37.7, "gap_slope_with_log_volume_eV": -0.45, "least_direct_gap_slope_with_log_volume_eV": -0.51, "hydrostatic_bulk_modulus_GPa": 11.8}, "ground_state": {"method": "r²SCAN+rVV10", "program": "dft", "energy_above_hull_meV_per_atom": 334, "band_gap_eV": 2.52, "magnetic_order": "none"}, "notes_on_the_results": {"notes": ["With 2% less and more volume (steps of 0.02 in ln V), and the shape and atoms relaxed, the pressure changes by +0.26 and −0.22 GPa, which is a bulk modulus of 11.8 GPa. Each 1% of volume changes a by 0.39%, b by 0.14% and c by 0.45%, and the angles too.", "The r²SCAN+rVV10 gap changes by +9 meV when squeezed and by −9 meV when stretched, so dE/d ln V is −0.45 eV and dE/dP is 37.7 meV per GPa.", "The least direct gap changes by +10 meV when squeezed and by −10 meV when stretched, so its dE/d ln V is −0.51 eV and its dE/dP is 43.4 meV per GPa.", "A slope of under 1 eV in the volume is within the method's error, so even its sign is unsure."]}, "run_times": {"this_property": ["r²SCAN+rVV10 relaxation in a fixed cell, 11 runs (48 atoms, 80 k-points): from 42 s (1 step) to 5.3 min (13 steps) on 16 vCPUs, summing to 28 min.", "r²SCAN+rVV10 single point with band energies, 3 runs (48 atoms, 24 k-points): from 11 s (bands at 38 k-points) to 32 s (bands at 42 k-points) on 16 vCPUs, summing to 58 s.", "Together these used 7.6 vCPU-hours."]}}